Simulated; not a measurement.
{"material": "amorphous In₀.₇Ti₀.₃O₁.₂N₀.₃ on 4H-SiC", "family": "amorphous insulators on GaN and silicon carbide", "design": {"channel": "4H-SiC", "host": "In", "guest": "Ti", "share": 0.3, "nitrogen": 0.2}, "what": "one cell of amorphous In₀.₇Ti₀.₃O₁.₂N₀.₃", "formula": "In32Ti14N14O55", "method": "Quenched from the melt with the learned potential PET-MAD, which also gave the vibrations, and relaxed with its cell in r²SCAN (our DFT code). The gap with vibrations is from one snapshot, so its difference from the gap at rest is noisy. A gap is at Γ. It passes over one filled level for every 20 anions, and up to as many empty ones that are spread over fewer than ten atoms. The optical permittivity is from r²SCAN in VASP.", "check_against_measurements": {"summary": "Barriers for holes were compared with 18 photoemission values from three groups, mostly of simple oxides on GaN. A change of insulator within one group's values was 0.63 eV off, against 1.03 eV for predicting no change, but among the metal oxides alone it was hardly better than predicting no change. Barriers for electrons failed the same check (1.6 eV off, no better than no change), and oxynitrides, the interface's own dipole and the other properties are unchecked.", "properties": {"barrier for holes": {"bar": "missed, with an error in a change of 0.63 eV, where 0.5 was allowed and predicting no change gives 1.03", "least_change_taken_as_resolved": "0.65 eV"}}, "failed": {"barrier for electrons": "an error in a change of 1.63 eV, against a bar of 0.50 and 1.60 for predicting no change"}}, "known_limit": "Against 12 measured cases on GaN and SiC, ten of this method's conduction edges were within about 0.8 eV, as often high as low. MgO's was about 3 eV too low, and that of an oxide of Al and Ti 1.5 eV too high. So a change in the barrier for electrons between insulators was no better than predicting none.", "caveats": ["By our own rule, a cell is partly crystallised if its cations' strongest Bragg peak is over half a perfect crystal's. Glassy ones have 0.15 to 0.4 of it, and some lie between.", "The hybrid's gaps of these glasses can miss those of real films by about 2 eV either way. Silica's is 9.9 eV against a measured 8.9 (Afanas'ev and Stesmans, 2000), and MgO's barriers on GaN are 2.3 eV for holes and 0.1 for electrons, against a measured 1.2 and 2.8 (Supardan and colleagues, 2019)."], "quench_ps": 14.4, "partly_crystallised": false, "density_g_cm3": 5.564, "optical_permittivity_zz": 5.002, "gap_ev": {"r2scan": 1.782, "hse06": 2.562, "dielectric_dependent_pbe0": 2.896, "dielectric_dependent_pbe0_with_vibrations": 2.792}, "cations": {"In": {"anions_around": 5.094, "median_bond_angstrom": 2.162}, "Ti": {"anions_around": 4.714, "median_bond_angstrom": 1.894}}, "largest_force_left_ev_angstrom": 0.016, "structure_from_learned_potential": {"lattice_angstrom": [[11.772, 0.0, 0.0], [0.0, 11.772, 0.0], [0.0, 0.0, 11.772]], "sites_fractional": [["N", 0.2041, 0.9067, 0.4479], ["O", 0.0487, 0.6119, 0.7456], ["O", 0.1068, 0.6086, 0.0201], ["O", 0.0184, 0.3791, 0.9691], ["In", 0.0763, 0.0211, 0.1104], ["In", 0.1932, 0.8605, 0.6149], ["In", 0.2707, 0.558, 0.1186], ["In", 0.1019, 0.5347, 0.5865], ["O", 0.9371, 0.9355, 0.4004], ["Ti", 0.6384, 0.9361, 0.1698], ["O", 0.3865, 0.2099, 0.0274], ["In", 0.2074, 0.6072, 0.8519], ["Ti", 0.3053, 0.6399, 0.3983], ["O", 0.9829, 0.5145, 0.455], ["In", 0.7833, 0.6366, 0.9549], ["Ti", 0.3304, 0.0405, 0.7548], ["In", 0.2149, 0.3074, 0.6865], ["O", 0.9455, 0.4582, 0.2122], ["O", 0.2397, 0.4294, 0.5608], ["In", 0.5554, 0.4559, 0.3983], ["O", 0.2549, 0.7562, 0.7408], ["In", 0.9816, 0.2808, 0.4893], ["O", 0.1821, 0.4327, 0.823], ["In", 0.423, 0.1395, 0.5211], ["O", 0.7173, 0.2477, 0.7294], ["O", 0.1459, 0.2134, 0.8314], ["In", 0.8647, 0.9189, 0.9711], ["Ti", 0.0577, 0.7251, 0.102], ["O", 0.1642, 0.6668, 0.4833], ["O", 0.3263, 0.7422, 0.2887], ["N", 0.6029, 0.6784, 0.9726], ["O", 0.0328, 0.3727, 0.6524], ["O", 0.3511, 0.1873, 0.7019], ["In", 0.9152, 0.7422, 0.7108], ["O", 0.1837, 0.9914, 0.7394], ["O", 0.6364, 0.3229, 0.9419], ["N", 0.3283, 0.6663, 0.9792], ["O", 0.4622, 0.5074, 0.1006], ["O", 0.7469, 0.5882, 0.1307], ["In", 0.9906, 0.2829, 0.189], ["In", 0.4765, 0.5743, 0.9062], ["In", 0.037, 0.0803, 0.7891], ["O", 0.3932, 0.5049, 0.3959], ["Ti", 0.4311, 0.0613, 0.0221], ["N", 0.5667, 0.074, 0.1036], ["O", 0.1489, 0.8465, 0.0747], ["O", 0.8267, 0.2759, 0.1161], ["N", 0.532, 0.76, 0.7291], ["In", 0.6921, 0.1897, 0.0491], ["O", 0.6457, 0.8116, 0.5204], ["In", 0.6455, 0.6344, 0.6678], ["In", 0.8486, 0.7012, 0.2275], ["Ti", 0.1539, 0.316, 0.9617], ["O", 0.7184, 0.4333, 0.3452], ["N", 0.8787, 0.0321, 0.7178], ["O", 0.3436, 0.976, 0.1154], ["O", 0.9054, 0.9909, 0.1631], ["O", 0.8013, 0.6671, 0.3999], ["In", 0.5422, 0.1688, 0.2782], ["In", 0.3234, 0.9229, 0.2981], ["O", 0.3759, 0.5633, 0.7568], ["Ti", 0.8544, 0.0391, 0.3074], ["O", 0.3853, 0.6963, 0.5292], ["In", 0.7557, 0.4184, 0.1805], ["O", 0.5994, 0.4951, 0.7875], ["O", 0.0874, 0.3359, 0.3519], ["N", 0.113, 0.2057, 0.0818], ["O", 0.4388, 0.0475, 0.3612], ["Ti", 0.6965, 0.3812, 0.8212], ["O", 0.6304, 0.5198, 0.5416], ["N", 0.8098, 0.7833, 0.8466], ["O", 0.0041, 0.8443, 0.5968], ["In", 0.1491, 0.0796, 0.4288], ["In", 0.5619, 0.9203, 0.6283], ["O", 0.0197, 0.9919, 0.9426], ["O", 0.8027, 0.0783, 0.488], ["In", 0.6234, 0.8309, 0.8773], ["O", 0.2749, 0.3956, 0.0408], ["N", 0.0356, 0.1222, 0.5598], ["O", 0.3859, 0.9645, 0.6304], ["O", 0.9091, 0.7514, 0.0569], ["In", 0.8043, 0.5074, 0.4899], ["In", 0.3117, 0.8437, 0.9862], ["Ti", 0.433, 0.3458, 0.1131], ["In", 0.5593, 0.664, 0.1461], ["In", 0.0611, 0.8034, 0.4031], ["In", 0.6957, 0.2158, 0.5355], ["O", 0.8187, 0.611, 0.643], ["O", 0.551, 0.2678, 0.4354], ["N", 0.1826, 0.0427, 0.2578], ["Ti", 0.3902, 0.6962, 0.6805], ["In", 0.2579, 0.1847, 0.1854], ["O", 0.7012, 0.8939, 0.0358], ["N", 0.3746, 0.3002, 0.2511], ["In", 0.9884, 0.4453, 0.8096], ["N", 0.0251, 0.692, 0.2623], ["N", 0.397, 0.9735, 0.8875], ["O", 0.5794, 0.0911, 0.5846], ["O", 0.7349, 0.836, 0.2709], ["O", 0.522, 0.841, 0.1835], ["In", 0.2665, 0.3722, 0.3886], ["Ti", 0.6709, 0.7464, 0.3867], ["O", 0.8208, 0.4765, 0.8665], ["O", 0.7868, 0.0968, 0.928], ["O", 0.5893, 0.3119, 0.1652], ["Ti", 0.7488, 0.0938, 0.7804], ["O", 0.9284, 0.1726, 0.3201], ["O", 0.639, 0.9808, 0.7819], ["Ti", 0.0478, 0.5234, 0.3093], ["Ti", 0.9226, 0.0102, 0.5578], ["O", 0.5756, 0.6421, 0.3197], ["O", 0.6987, 0.0602, 0.2774], ["O", 0.2685, 0.2094, 0.4782], ["O", 0.8223, 0.3343, 0.5309], ["N", 0.2053, 0.5307, 0.2835]]}, "structure_after_r2scan": {"lattice_angstrom": [[12.396, -0.13, 0.32], [-0.13, 11.345, -0.249], [0.32, -0.249, 11.518]], "sites_fractional": [["N", 0.2084, 0.9044, 0.4344], ["O", 0.036, 0.6143, 0.7497], ["O", 0.1042, 0.5932, 0.0124], ["O", 0.0042, 0.3441, 0.9494], ["In", 0.0823, 0.0111, 0.1001], ["In", 0.2457, 0.8435, 0.594], ["In", 0.263, 0.5481, 0.1163], ["In", 0.0918, 0.5366, 0.583], ["O", 0.9562, 0.9454, 0.3808], ["Ti", 0.658, 0.9478, 0.1876], ["O", 0.3897, 0.1975, 0.0456], ["In", 0.2083, 0.5939, 0.8506], ["Ti", 0.3114, 0.6373, 0.3932], ["O", 0.9739, 0.5445, 0.4552], ["In", 0.7654, 0.6411, 0.9632], ["Ti", 0.3076, 0.0584, 0.7615], ["In", 0.2174, 0.3048, 0.6694], ["O", 0.9602, 0.4406, 0.213], ["O", 0.2399, 0.4534, 0.5705], ["In", 0.5595, 0.4572, 0.393], ["O", 0.2689, 0.7456, 0.7529], ["In", 0.9721, 0.2738, 0.491], ["O", 0.1681, 0.4221, 0.815], ["In", 0.4236, 0.1437, 0.5308], ["O", 0.7184, 0.2432, 0.7318], ["O", 0.1679, 0.186, 0.814], ["In", 0.8686, 0.9261, 0.9729], ["Ti", 0.0601, 0.721, 0.0946], ["O", 0.1722, 0.6768, 0.4972], ["O", 0.3624, 0.7293, 0.2725], ["N", 0.5877, 0.6859, 0.9961], ["O", 0.0287, 0.3703, 0.6469], ["O", 0.3588, 0.2013, 0.7034], ["In", 0.9088, 0.7418, 0.7112], ["O", 0.1847, 0.973, 0.7193], ["O", 0.6217, 0.3247, 0.949], ["N", 0.3235, 0.6546, 0.9764], ["O", 0.4441, 0.5032, 0.0968], ["O", 0.7779, 0.607, 0.1339], ["In", 0.9661, 0.2601, 0.1479], ["In", 0.4751, 0.5734, 0.9114], ["In", 0.0404, 0.0616, 0.7635], ["O", 0.3994, 0.5132, 0.3992], ["Ti", 0.4355, 0.0467, 0.0291], ["N", 0.5688, 0.064, 0.1039], ["O", 0.1559, 0.8427, 0.062], ["O", 0.8124, 0.2887, 0.1032], ["N", 0.5234, 0.7587, 0.7427], ["In", 0.6819, 0.1951, 0.0525], ["O", 0.6282, 0.8017, 0.5222], ["In", 0.6424, 0.643, 0.6643], ["In", 0.8662, 0.7326, 0.236], ["Ti", 0.1453, 0.3031, 0.9431], ["O", 0.7213, 0.4171, 0.3483], ["N", 0.8755, 0.0241, 0.7142], ["O", 0.3788, 0.9258, 0.1121], ["O", 0.9127, 0.013, 0.1511], ["O", 0.7826, 0.6732, 0.3882], ["In", 0.5417, 0.1648, 0.2851], ["In", 0.3227, 0.9249, 0.2891], ["O", 0.3874, 0.5412, 0.7551], ["Ti", 0.859, 0.0434, 0.3088], ["O", 0.3766, 0.714, 0.5341], ["In", 0.7847, 0.4435, 0.1905], ["O", 0.6078, 0.5042, 0.7978], ["O", 0.0931, 0.3587, 0.3826], ["N", 0.1076, 0.1953, 0.0692], ["O", 0.4294, 0.0533, 0.3642], ["Ti", 0.6919, 0.3829, 0.8276], ["O", 0.6266, 0.5099, 0.5456], ["N", 0.8009, 0.7839, 0.8526], ["O", 0.9791, 0.8393, 0.5779], ["In", 0.1531, 0.0796, 0.4228], ["In", 0.5473, 0.9222, 0.6415], ["O", 0.0213, 0.9844, 0.9248], ["O", 0.8075, 0.0737, 0.481], ["In", 0.6277, 0.8332, 0.89], ["O", 0.2496, 0.3813, 0.0304], ["N", 0.0339, 0.1148, 0.558], ["O", 0.3825, 0.9729, 0.632], ["O", 0.9288, 0.7691, 0.056], ["In", 0.7985, 0.512, 0.4852], ["In", 0.3053, 0.8347, 0.959], ["Ti", 0.4431, 0.3417, 0.1254], ["In", 0.5105, 0.6841, 0.167], ["In", 0.066, 0.7964, 0.4109], ["In", 0.6939, 0.2149, 0.531], ["O", 0.8059, 0.6153, 0.6421], ["O", 0.5468, 0.2708, 0.4434], ["N", 0.1947, 0.0485, 0.2417], ["Ti", 0.3962, 0.6786, 0.6863], ["In", 0.2421, 0.2112, 0.1715], ["O", 0.7143, 0.8889, 0.0518], ["N", 0.3605, 0.3124, 0.2553], ["In", 0.9769, 0.4447, 0.8111], ["N", 0.0306, 0.6905, 0.2589], ["N", 0.3751, 0.9887, 0.8843], ["O", 0.5779, 0.0876, 0.5758], ["O", 0.7637, 0.8728, 0.2867], ["O", 0.5645, 0.8461, 0.2595], ["In", 0.2662, 0.3782, 0.4008], ["Ti", 0.66, 0.7597, 0.3736], ["O", 0.814, 0.4724, 0.8746], ["O", 0.787, 0.0985, 0.932], ["O", 0.5764, 0.3157, 0.184], ["Ti", 0.7526, 0.0904, 0.7834], ["O", 0.9308, 0.1871, 0.3162], ["O", 0.6349, 0.984, 0.7909], ["Ti", 0.052, 0.5113, 0.3152], ["Ti", 0.9207, 0.0005, 0.5495], ["O", 0.5837, 0.6276, 0.3133], ["O", 0.7081, 0.0885, 0.2712], ["O", 0.2646, 0.2133, 0.4969], ["O", 0.8203, 0.3354, 0.5332], ["N", 0.2074, 0.5399, 0.2921]]}, "run_times": ["r²SCAN and HSE06 on the channel's crystal in our DFT code (8 atoms): 8 s on 16 vCPUs (Intel Xeon).", "melt, quench and vibrations of the glass with PET-MAD, 6 runs (115 atoms): 1,925 to 2,757 s each on 4 vCPUs (AMD EPYC).", "r²SCAN relaxation of the glass in our DFT code, 6 runs (115 atoms): 213 to 1,446 s each on 16 vCPUs (AMD EPYC, Intel Xeon).", "levels of the glass in our DFT code, once with HSE06 and twice with dielectric-dependent PBE0, 6 runs (115 atoms): 606 to 698 s each on 16 vCPUs (Intel Xeon).", "melt and quench of the insulator on the channel with PET-MAD, 10 runs (289 atoms): 1,026 to 1,670 s each on 16 vCPUs (AMD EPYC).", "r²SCAN relaxation of the stack in our DFT code, 10 runs (385 atoms): 183 to 793 s each on 16 vCPUs (AMD EPYC, Intel Xeon)."]}